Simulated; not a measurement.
{"material": "amorphous SiO₂/largely crystalline HfO₂ with an oxide layer of 75% Sc and 25% V", "family": "dipole layers between amorphous silica and largely crystalline hafnia", "design": {"dopant": "V", "codopant": "Sc", "share": 75}, "added_cations_1e14_per_cm2": {"Sc": 5.44, "V": 1.81}, "method": "Learned potentials made this structure. NEP89 quenched the two films, and PET-MAD relaxed them, and then, with every mass set to 25 u, melted the middle of the stack at 5000 K, held it at 3200 K for 4.5 ps, cooled it to 1400 K in 9 ps and then to 100 K, and relaxed it. r²SCAN at 500 eV (PAW, Γ point, dipole correction) then relaxed it for up to 12 steps, towards 0.12 eV/Å. Atoms tagged 0 stayed where the potentials put them, and those tagged 2 moved as one body. The undoped stacks' and crystalline oxides' values were calculated beforehand in the DFT code, with the same PAW files. A threshold shift is the vacuum step of a blank, which is the same stack with a layer of HfO₂, less this stack's.", "check_against_measurements": "This method missed its check: for six elements, differences between mean shifts were 0.32 V off, where 0.25 was allowed and predicting no change gives 0.44. That supports a large change's direction, and not its size. The other quantities are unchecked. Measured with Sc alone, in other stacks: −0.05 V for a whole film of its oxide, with fixed charge taken out (Adachi et al., ECS Transactions 11(4), 157, 2007). No measured shift was compared for V.", "limits": "There is no silicon channel, gate metal or fixed charge, and the layer was put at the interface by hand. The potentials have no explicit long-range electrostatics. PET-MAD's energies favour large dipoles more than r²SCAN's do, so it probably exaggerates differences between layers. The slab's free faces can set its gap. The melt's height is fixed by an assumed volume for each oxide, which the added thickness mostly repeats.", "note": "This is one small glass. Its step scatters from glass to glass by 0.6 to 1.2 V, depending on the layer, so only the mean of many is a prediction. A state's shares are as the DFT code divides it among the atoms, and another division would give other shares.", "zero_of_the_shifts": "The blank only adds HfO₂ to HfO₂, which should shift nothing, yet its vacuum step lies 0.26 ± 0.05 V from that of the stack with no layer, for an unknown cause. So the zero of these shifts is unsure by about that much, and those from the blank were mostly more negative than the measured ones. This layer's mean shift is negative from the blank and positive from the stack with no layer, so the calculation doesn't show which way it moves a threshold.", "threshold_shift_of_all_cells_V": {"mean": -0.195, "standard_error": 0.083, "cells": 126, "mean_from_the_stack_with_no_layer": 0.074}, "r2SCAN": {"vacuum_step_hafnia_less_silica_eV": -2.912, "slab_gap_eV": 2.237, "highest_filled_state_shares": {"Si": 0.03, "O": 0.96, "Hf": 0.0, "Sc": 0.01, "V": 0.0}, "lowest_empty_state_shares": {"Si": 0.0, "O": 0.27, "Hf": 0.03, "Sc": 0.02, "V": 0.68}, "threshold_shift_V": 1.134, "largest_force_left_eV_per_angstrom": 0.097, "dopants": {"Sc": {"effective_coordination_number": 5.0, "oxygen_bond_angstrom": 2.094, "share_of_its_oxygens_on_Si": 0.3, "share_of_its_oxygens_on_Hf": 0.74}, "V": {"effective_coordination_number": 3.76, "oxygen_bond_angstrom": 1.702, "share_of_its_oxygens_on_Si": 0.12, "share_of_its_oxygens_on_Hf": 0.75}}, "Si_O_Si_bridges": 43, "oxygens_on_one_Si": 10, "O_O_bonds": 0}, "structure_from_the_learned_potentials": {"cell_angstrom": [10.5, 10.5, 29.0], "elements": "Si O O Si O O O O O O O O O O Si O O O O Si O Si O Si O O O Si O O Si O Si Si O O O O O Si O O Si Si Si Si Si O O O O O O Si Si O O O Si Si Si Si O O O O O O Si Si O O O O O Hf O O Hf Hf O O O Hf Hf O Hf O Hf O O Hf O O O O O O O O O O Hf Hf O Hf O Hf Hf Hf O O Hf O O O O O O O O Hf O O O O O O Hf O O Hf O Hf Hf O Hf O Hf Hf Hf O O O Sc O Sc O Sc O V O O O Sc O O Sc O V O Sc O O O O", "tags": "0110000011001011011111110101001001100110111010111110011011000011000001101222211212122212221112222212212111211111211122111211212112221111222121221111111111111111111111", "positions_angstrom": [[5.218, 5.362, 8.018], [2.458, 9.572, 12.44], [9.058, 5.658, 10.175], [4.324, 3.213, 6.129], [1.137, 1.319, 5.944], [6.629, 0.207, 6.147], [0.399, 10.289, 8.099], [4.559, 6.758, 7.459], [3.145, 3.86, 10.118], [0.357, 0.229, 12.0], [2.836, 3.386, 5.487], [2.194, 7.564, 6.675], [0.899, 8.822, 10.185], [7.838, 1.337, 8.264], [1.788, 3.391, 9.376], [10.4, 5.272, 13.06], [4.456, 1.588, 6.258], [8.854, 8.956, 9.576], [7.488, 9.789, 13.656], [0.086, 1.592, 11.215], [5.201, 5.36, 9.651], [4.8, 9.454, 9.311], [4.314, 9.92, 10.75], [6.772, 3.181, 11.771], [0.028, 6.51, 5.526], [6.653, 1.831, 15.054], [10.154, 7.907, 7.68], [0.998, 9.272, 11.768], [5.563, 3.87, 5.253], [4.366, 4.037, 7.551], [0.042, 3.719, 13.523], [4.326, 9.26, 6.306], [7.028, 4.199, 5.954], [9.814, 4.804, 9.085], [7.592, 7.639, 11.615], [3.38, 8.829, 8.671], [7.637, 2.713, 6.163], [6.13, 8.495, 9.455], [5.082, 0.038, 13.065], [1.472, 2.885, 6.223], [3.974, 5.639, 12.073], [7.02, 10.168, 11.119], [7.468, 8.748, 10.434], [0.607, 7.782, 6.356], [4.096, 6.566, 13.411], [0.201, 0.11, 6.477], [6.7, 0.21, 12.606], [5.184, 3.464, 11.651], [1.265, 2.104, 10.233], [10.309, 2.788, 12.252], [4.402, 8.049, 12.811], [1.792, 2.91, 7.815], [9.182, 0.542, 6.166], [4.365, 4.604, 10.858], [8.377, 2.174, 9.489], [9.522, 5.233, 7.576], [7.188, 2.94, 10.224], [9.44, 3.237, 8.967], [10.381, 8.952, 8.912], [7.81, 1.194, 6.663], [5.103, 0.162, 6.699], [3.623, 8.076, 7.245], [0.902, 4.749, 9.438], [9.218, 1.222, 10.461], [5.194, 0.178, 8.307], [0.514, 9.245, 5.642], [6.644, 5.122, 7.25], [0.252, 3.848, 5.75], [9.777, 5.136, 5.989], [4.046, 9.536, 12.281], [1.453, 3.464, 14.26], [8.309, 4.967, 5.267], [5.55, 2.076, 17.69], [5.399, 8.548, 21.923], [5.401, 5.828, 21.738], [1.903, 7.083, 23.32], [1.902, 5.829, 21.738], [7.189, 4.648, 20.102], [8.827, 5.933, 19.673], [5.397, 1.828, 23.311], [7.001, 9.898, 19.969], [3.648, 0.534, 23.676], [3.687, 9.938, 20.112], [7.148, 9.665, 22.208], [0.15, 4.42, 22.226], [1.897, 3.303, 21.929], [3.529, 8.637, 18.624], [7.146, 2.975, 23.746], [8.896, 1.828, 23.314], [8.899, 3.306, 21.933], [9.315, 3.271, 14.57], [2.193, 4.59, 15.701], [3.565, 1.924, 19.421], [7.148, 8.229, 23.742], [1.893, 0.579, 21.725], [8.903, 5.834, 21.744], [8.896, 0.581, 21.725], [1.901, 8.55, 21.922], [1.731, 7.674, 18.491], [0.147, 2.974, 23.747], [5.398, 0.577, 21.724], [2.349, 2.524, 16.783], [3.649, 4.418, 22.218], [2.006, 5.874, 19.557], [0.18, 5.124, 20.077], [5.38, 6.109, 19.672], [3.651, 8.231, 23.741], [9.224, 6.392, 16.466], [6.938, 8.709, 18.039], [7.201, 3.49, 18.282], [6.58, 9.463, 16.102], [3.676, 4.663, 20.034], [5.4, 7.081, 23.321], [8.7, 4.887, 17.968], [2.248, 4.892, 17.849], [4.145, 4.435, 16.067], [7.146, 0.533, 23.681], [3.653, 5.786, 23.693], [7.264, 1.946, 19.603], [0.868, 0.544, 15.561], [1.973, 10.229, 17.902], [3.65, 9.666, 22.204], [0.002, 1.813, 19.345], [10.452, 8.093, 16.117], [7.15, 5.786, 23.698], [8.772, 9.85, 18.008], [8.9, 8.552, 21.93], [0.124, 9.803, 19.997], [8.945, 0.656, 19.607], [5.4, 3.302, 21.927], [0.157, 5.787, 23.701], [1.896, 1.828, 23.313], [8.376, 2.264, 17.013], [5.356, 0.881, 19.597], [5.534, 0.618, 16.172], [7.306, 7.147, 16.631], [0.151, 9.668, 22.206], [0.145, 0.533, 23.682], [8.902, 7.084, 23.327], [0.15, 8.918, 17.89], [7.149, 4.42, 22.223], [5.186, 10.019, 18.061], [3.647, 2.975, 23.742], [0.154, 8.23, 23.74], [3.79, 3.521, 18.122], [5.558, 4.738, 18.187], [1.731, 0.95, 19.718], [0.321, 8.11, 12.643], [7.148, 8.081, 14.49], [3.647, 0.289, 15.664], [2.168, 0.846, 16.415], [9.561, 7.291, 18.387], [7.126, 4.309, 16.045], [0.407, 5.531, 15.805], [0.477, 6.942, 14.146], [7.523, 4.422, 12.452], [5.425, 6.516, 14.427], [5.59, 5.769, 16.294], [2.714, 6.29, 14.336], [7.92, 2.886, 15.508], [7.029, 1.792, 12.572], [8.638, 5.982, 12.024], [8.778, 6.868, 14.467], [5.01, 7.404, 17.87], [7.103, 7.196, 19.507], [3.678, 7.206, 20.015]]}, "structure_after_r2SCAN": {"cell_angstrom": [10.5, 10.5, 29.0], "elements": "Si O O Si O O O O O O O O O O Si O O O O Si O Si O Si O O O Si O O Si O Si Si O O O O O Si O O Si Si Si Si Si O O O O O O Si Si O O O Si Si Si Si O O O O O O Si Si O O O O O Hf O O Hf Hf O O O Hf Hf O Hf O Hf O O Hf O O O O O O O O O O Hf Hf O Hf O Hf Hf Hf O O Hf O O O O O O O O Hf O O O O O O Hf O O Hf O Hf Hf O Hf O Hf Hf Hf O O O Sc O Sc O Sc O V O O O Sc O O Sc O V O Sc O O O O", "tags": "0110000011001011011111110101001001100110111010111110011011000011000001101222211212122212221112222212212111211111211122111211212112221111222121221111111111111111111111", "positions_angstrom": [[5.218, 5.362, 8.018], [2.473, 9.74, 12.421], [9.062, 5.761, 10.14], [4.324, 3.213, 6.129], [1.137, 1.319, 5.944], [6.629, 0.207, 6.147], [0.399, 10.289, 8.099], [4.559, 6.758, 7.459], [3.148, 3.825, 10.083], [0.323, 0.305, 12.002], [2.836, 3.386, 5.487], [2.194, 7.564, 6.675], [0.929, 8.898, 10.169], [7.838, 1.337, 8.264], [1.774, 3.387, 9.36], [10.424, 5.326, 12.916], [4.456, 1.588, 6.258], [8.86, 8.903, 9.626], [7.671, 9.924, 13.55], [0.039, 1.621, 11.146], [5.215, 5.359, 9.646], [4.789, 9.47, 9.306], [4.333, 10.04, 10.726], [6.749, 3.258, 11.708], [0.028, 6.51, 5.526], [6.684, 1.78, 14.913], [10.154, 7.907, 7.68], [1.023, 9.387, 11.736], [5.563, 3.87, 5.253], [4.366, 4.037, 7.551], [0.028, 3.77, 13.356], [4.326, 9.26, 6.306], [7.028, 4.199, 5.954], [9.814, 4.842, 9.089], [7.513, 7.75, 11.748], [3.38, 8.829, 8.671], [7.637, 2.713, 6.163], [6.105, 8.486, 9.5], [5.171, 0.046, 13.09], [1.472, 2.885, 6.223], [3.873, 5.702, 11.94], [7.009, 10.228, 11.056], [7.447, 8.777, 10.447], [0.607, 7.782, 6.356], [4.044, 6.629, 13.251], [0.201, 0.11, 6.477], [6.78, 0.293, 12.544], [5.159, 3.539, 11.68], [1.254, 2.091, 10.202], [10.202, 2.871, 12.095], [4.357, 8.122, 12.688], [1.792, 2.91, 7.815], [9.182, 0.542, 6.166], [4.331, 4.616, 10.809], [8.34, 2.201, 9.475], [9.522, 5.233, 7.576], [7.121, 2.98, 10.161], [9.417, 3.28, 9.028], [10.381, 8.952, 8.912], [7.81, 1.194, 6.663], [5.103, 0.162, 6.699], [3.623, 8.076, 7.245], [0.898, 4.753, 9.459], [9.168, 1.214, 10.426], [5.194, 0.178, 8.307], [0.514, 9.245, 5.642], [6.644, 5.122, 7.25], [0.252, 3.848, 5.75], [9.777, 5.136, 5.989], [4.056, 9.646, 12.244], [1.46, 3.472, 14.032], [8.309, 4.967, 5.267], [5.484, 2.101, 17.43], [5.311, 8.614, 21.641], [5.312, 5.895, 21.456], [1.814, 7.15, 23.038], [1.813, 5.896, 21.456], [7.107, 4.696, 19.837], [8.744, 5.984, 19.39], [5.309, 1.894, 23.03], [6.917, 9.946, 19.69], [3.559, 0.601, 23.394], [3.593, 9.978, 19.826], [7.06, 9.732, 21.926], [0.061, 4.487, 21.944], [1.808, 3.369, 21.648], [3.447, 8.675, 18.345], [7.057, 3.042, 23.464], [8.808, 1.894, 23.032], [8.81, 3.373, 21.651], [9.339, 3.33, 14.453], [2.156, 4.596, 15.491], [3.493, 1.964, 19.165], [7.06, 8.296, 23.46], [1.804, 0.646, 21.443], [8.815, 5.9, 21.462], [8.807, 0.647, 21.443], [1.813, 8.616, 21.64], [1.648, 7.718, 18.223], [0.058, 3.041, 23.465], [5.309, 0.643, 21.442], [2.258, 2.564, 16.554], [3.56, 4.484, 21.936], [1.931, 5.926, 19.281], [0.102, 5.18, 19.804], [5.3, 6.165, 19.386], [3.562, 8.298, 23.459], [9.166, 6.405, 16.208], [6.852, 8.72, 17.708], [7.117, 3.521, 18.042], [6.401, 9.417, 15.785], [3.603, 4.717, 19.775], [5.312, 7.148, 23.039], [8.618, 4.926, 17.711], [2.215, 4.93, 17.608], [4.106, 4.451, 15.83], [7.057, 0.6, 23.399], [3.564, 5.853, 23.411], [7.18, 1.99, 19.369], [0.733, 0.626, 15.277], [1.862, 10.279, 17.609], [3.562, 9.733, 21.922], [-0.082, 1.861, 19.102], [10.412, 8.109, 15.852], [7.062, 5.853, 23.416], [8.678, 9.882, 17.706], [8.812, 8.619, 21.648], [0.022, 9.852, 19.718], [8.854, 0.699, 19.31], [5.311, 3.368, 21.645], [0.069, 5.854, 23.42], [1.807, 1.894, 23.031], [8.378, 2.299, 16.865], [5.288, 0.915, 19.303], [5.409, 0.589, 15.863], [7.26, 7.158, 16.379], [0.062, 9.734, 21.924], [0.056, 0.6, 23.4], [8.814, 7.151, 23.045], [0.064, 8.961, 17.607], [7.06, 4.487, 21.942], [5.098, 10.059, 17.767], [3.558, 3.042, 23.46], [0.066, 8.297, 23.458], [3.745, 3.546, 17.87], [5.491, 4.776, 17.927], [1.65, 0.994, 19.429], [0.355, 8.203, 12.579], [7.167, 8.124, 14.057], [3.502, 0.309, 15.38], [2.042, 0.9, 16.125], [9.496, 7.335, 18.125], [7.073, 4.276, 15.813], [0.378, 5.547, 15.624], [0.534, 6.991, 14.011], [7.528, 4.477, 12.391], [5.398, 6.526, 14.193], [5.578, 5.78, 16.026], [2.68, 6.368, 14.198], [7.931, 2.868, 15.333], [7.051, 1.875, 12.496], [8.643, 6.031, 11.995], [8.752, 6.86, 14.227], [4.937, 7.437, 17.606], [7.024, 7.239, 19.22], [3.596, 7.262, 19.742]]}, "run_times": ["melt and quench of 2 cells with the learned potential PET-MAD, 64 runs (166 atoms): 2,687 to 6,491 s each on 4 vCPUs (AMD EPYC, Intel Xeon).", "r²SCAN relaxation, 128 runs (166 atoms): 112 to 1,077 s each on 16 vCPUs (AMD EPYC, Intel Xeon).", "HSE06 single point, 4 runs (166 atoms): 555 to 1,062 s each on 16 vCPUs (AMD EPYC, Intel Xeon)."]}